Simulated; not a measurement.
{"formula": "CaCrO3", "space_group": "Pnma", "property": "electronic permittivity and Born charges", "method": {"name": "HSE06 perturbation theory, with the ions held, on the structure from r²SCAN+U (U = 1 eV on Cr), in its magnetic order", "program": "dft", "known_error": "In our tests of HSE06 on 15 magnetic insulators, beside four in which it gave no value or didn't finish, the electronic permittivity was typically 6% from the measured one, and no crystal's mean error was much over 10%, except in two compounds of Eu, whose values were 20 and 51% too high."}, "notes": ["The structure's stability wasn't tested in HSE06.", "The remaining notes are on the crystal's structure and ground state.", "r²SCAN+U can choose the wrong magnetic order, or give one to a crystal that really has none."], "caution": "Some of these results are doubtful; see the notes after them.", "values": {"electronic_permittivity": null, "refractive_index": null, "principal_refractive_indices": null, "birefringence": null, "reflectance_below_the_gap": null, "electronic_polarisability_Å3_per_formula_unit": null, "electronic_permittivity_tensor": null, "born_charges_e": null}, "structure": {"cell": {"a": 5.376, "b": 7.401, "c": 5.272}, "sites": [["Ca", "4c", 0.0398, 0.25, 0.4931], ["Cr", "4a", 0, 0, 0], ["O", "4c", 0.4861, 0.25, 0.5682], ["O", "8d", 0.2065, 0.536, 0.7178]], "relaxed_in": "r²SCAN+U (U = 1 eV on Cr)", "starting_structure": "a calculated one from the Materials Project"}, "ground_state": {"method": "r²SCAN+U", "program": "dft", "energy_above_hull_meV_per_atom": 46, "magnetic_order": "antiferromagnetic"}, "notes_on_the_results": {"notes": ["The numbers that follow are only as calculated, and are too unsure to count as results. The response to a field didn't converge with the k-points of our usual mesh, and a run on a finer one gave no result.", "Electronic permittivity ε∞, with the ions held: 5.98 along a, 6.93 along b and 6.35 along c, with a mean of 6.42. Well below the gap and above the vibrations, the mean gives a refractive index of 2.534, and the birefringence is 0.187.", "Born charges in e, as means over directions: Ca +2.42 (principal values +2.22, +2.39 and +2.64), Cr +6.58 (principal values +5.54, +6.70 and +7.50), O1 −3.17 (principal values −5.96, −1.91 and −1.65), O2 −2.91 (principal values −5.17, −1.92 and −1.64).", "Where the gap without exact exchange is narrow or closed, as it is here, HSE06's electronic permittivity can be far off.", "The remaining notes are on the crystal's structure and ground state.", "In our tests on oxides of tetravalent or pentavalent Cr, so narrow a gap in r²SCAN with a U was typically a quarter of HSE06's. So it may be several times too narrow, though the only one that we could set against measurement was too wide."]}, "run_times": {"this_property": ["HSE06 single point (20 atoms, 36 k-points, spin-polarised): 5.2 min on 16 vCPUs (AMD EPYC).", "HSE06 DFPT permittivity and Born charges with their ground state (20 atoms, 36 k-points, spin-polarised): 33 min on 32 vCPUs (AMD EPYC).", "PBEsol+U single point, 4 runs (20 atoms, spin-polarised): from 11 s (24 k-points, light settings) to 21 s (54 k-points) on 4 vCPUs (AMD EPYC), summing to 61 s.", "PBEsol+U single point (20 atoms, 200 k-points, spin-polarised): 18 s on 16 vCPUs (AMD EPYC).", "PBEsol+U search for the lowest filling of the orbitals, 2 runs (20 atoms, 18 k-points, spin-polarised, light settings): 10 to 93 s each on 4 vCPUs (AMD EPYC).", "PBEsol+U single point with band energies, 2 runs (20 atoms, 200 k-points, spin-polarised): 25 s (bands at 93 k-points) and 27 s (bands at 181 k-points) on 16 vCPUs (AMD EPYC).", "HSE06 DFPT permittivity and Born charges with their ground state, unfinished (20 atoms, 245 k-points, spin-polarised): 16 h on 32 vCPUs (AMD EPYC).", "Together these used 530 vCPU-hours."]}}